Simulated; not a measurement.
{"formula": "Gd7Pt3", "space_group": "P6_3mc", "property": "magnetic ground state among collinear orders", "method": {"name": "r²SCAN", "program": "dft", "known_error": "On compounds whose moments are Gd's in our tests, it told rightly whether a magnet has a net moment or is an antiferromagnet in 74 of 88, and gave a net moment to 14 of the 68 antiferromagnets. Its competing phases and elements may have used any of our builds. Put on one zero, their energies agreed within 0.13 meV per atom in nine of ten, but about one magnetic run in fifty ended in another state."}, "notes": ["The moments are spins alone, and a site's is that within a sphere whose radius is about 0.4 of its atom's shortest bond.", "A label such as Gd1 counts that element's sites, in the structure's order.", "The values with spin–orbit coupling rest on a further run, with no atom moved and the spins started along c. All the others leave it out.", "r²SCAN can choose the wrong magnetic order in a metal."], "caution": "Some of these results are doubtful; see the notes after them.", "structure": {"cell": {"a": 10.016, "c": 6.341}, "sites": [["Gd", "2b", "1/3", "2/3", 0], ["Gd", "6c", 0.1295, 0.8705, 0.1988], ["Gd", "6c", 0.461, 0.539, 0.5146], ["Pt", "6c", 0.1882, 0.8118, 0.7684]], "relaxed_in": "r²SCAN", "starting_structure": "a calculated one from the Open Quantum Materials Database"}, "values": {"magnetic_order": "ferromagnetic", "kind_of_order_is_decided_in_this_method": true, "net_moment_μB_per_formula_unit": 54.76, "magnetisation_T": 2.32, "site_moments_μB": {"Gd1": 7.28, "Gd2": 7.22, "Gd3": 7.3}, "spin_polarisation_at_fermi_level_percent": -5, "with_spin_orbit": {"sizes_of_spin_moments_μB": {"Gd": 7.24}, "net_spin_moment_μB_per_formula_unit": 54.68}, "without_it_on_the_same_k_points": {"sizes_of_spin_moments_μB": {"Gd": 7.27}, "net_spin_moment_μB_per_formula_unit": 54.95}, "list_of_orders": [{"order": "parallel spins", "energy_meV_per_magnetic_atom": 0}, {"order": "spins opposed in none of the Gd3–Gd3 pairs at 3.45 Å, 1/6 of the Gd1–Gd3 pairs at 3.57 Å and 1/6 of the Gd2–Gd3 pairs at 3.69 Å", "energy_meV_per_magnetic_atom": 20}, {"order": "spins opposed in none of the Gd3–Gd3 pairs at 3.45 Å, all of the Gd1–Gd3 pairs at 3.57 Å and none of the Gd2–Gd3 pairs at 3.69 Å", "energy_meV_per_magnetic_atom": 34}, {"order": "spins opposed in all of the Gd3–Gd3 pairs at 3.45 Å, all of the Gd1–Gd3 pairs at 3.57 Å and none of the Gd2–Gd3 pairs at 3.69 Å", "energy_meV_per_magnetic_atom": 55}]}, "ground_state": {"method": "r²SCAN", "program": "dft", "energy_above_hull_meV_per_atom": 0}, "notes_on_the_results": {"notes": ["By their coarse meshes of k-points, the list's energies can be several meV off.", "The polarisation is averaged over about 0.1 eV, and is negative since it favours the minority spin.", "This is the lowest state found from ten collinear starts. The list's distances and energies, per Gd, are from rougher runs with fewer k-points, on the structure relaxed from parallel spins. With the two compared states relaxed and with the full k-points, the best other state lies 17.8 meV per Gd higher. The list leaves out further states, from +45 up."]}}